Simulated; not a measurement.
{"formula": "InPS4", "space_group": "I-4", "property": "point defect", "of": {"defect": "Sn on In's site"}, "method": {"name": "HSE06 supercell at one k-point, with the atoms held where r²SCAN left them after a search in PBEsol, and corrected for its size", "program": "VASP 6.6.1, with our DFT code for the band gap and the permittivities, and pydefect 0.10.1 for the correction", "known_error": "Twenty donors' levels were 0.13 eV from measured ones on average, but the eight deeper than 0.1 eV were 0.3 off and the worst 1.2."}, "notes": ["Charges from +1 to −1 were calculated, in a supercell of 48 atoms whose images lie 11.5 Å apart. There, at one mean-value k-point, away from Γ, VASP relaxed eight defect structures with PBEsol, and then, with r²SCAN, the best at each charge that the defect held. A relaxation stops, often at its first step in the second functional, once it is predicted to gain under 4 meV more in the first or 8 meV in the second, and that gain is counted. One that runs out of steps may have up to 50 meV left. The size correction (after Kumagai and Oba) uses a static permittivity of 7.6 to 10.1 by axis.", "Only the nearest neighbours are listed, so longer bonds may be left out.", "The remaining notes are on the crystal's structure and ground state.", "The gap in r²SCAN is typically 20 to 30% too narrow, by our tests."], "caution": "Some of these results are doubtful; see the notes after them.", "values": {"host_band_gap_eV": 3.5, "stable_charges": [1, -1], "further_charges_may_be_stable": true, "transition_levels": [{"charges": "+1/-1", "above_valence_band_eV": 1.88, "below_conduction_band_eV": 1.62}]}, "structure": {"cell": {"a": 5.757, "c": 9.043}, "sites": [["In", "2a", 0, 0, 0], ["P", "2c", 0, 0.5, 0.25], ["S", "8g", 0.1953, 0.2688, 0.3693]], "relaxed_in": "r²SCAN", "starting_structure": "a measured one from the Crystallography Open Database"}, "ground_state": {"method": "r²SCAN", "program": "our DFT code", "energy_above_hull_meV_per_atom": 0, "magnetic_order": "none"}, "notes_on_the_results": {"notes": ["VASP then ran HSE06 on three of the defect's structures and on the perfect cell, with the atoms held. Those are the states that were stable in r²SCAN or might become so, and the hybrid hasn't tested any other charge. The valence-band top is the perfect cell's highest level, moved by r²SCAN's step from its k-point to the true top, and the gap of 3.5 eV is HSE06's by our DFT code.", "As the Fermi level rises through the gap, the defect's charge goes from +1 to −1. (+1/−1) lies 1.88 eV above the valence-band top and 1.62 eV below the conduction-band bottom. It takes more than one electron at once, but there the charge 0 lies 0.06 eV higher, so near that a negative U isn't shown.", "Counting from the valence-band top, the study from r²SCAN's energies, in the same gap, has (+1/−1) at 1.85 eV.", "At a charge of +1, it has 4 S at 2.46 Å, where In had 4 S at 2.50 Å. At a charge of −1, it has 4 S at 2.63 to 3.09 Å, where In had 4 S at 2.50 Å, and lies 0.6 Å off the site, and 2 S atoms have moved 0.7 to 0.9 Å away from the defect's site.", "HSE06 often makes so wide a gap too narrow, by a few tenths of an eV or, in the widest, by over 2 eV, so levels may lie further from one edge or both than is given, and one just inside the true gap may be missed.", "The remaining notes are on the crystal's structure and ground state.", "Learned potentials relaxed some other structures of this formula and put them higher, and DFT didn't calculate them, so one may still be lower."]}, "run_times": {"this_property": ["Our DFT code, r²SCAN single point (6 atoms, 4×4×4 k-mesh): 6 s on 4 vCPUs (AMD EPYC).", "Our DFT code, HSE06 single point with band energies (6 atoms, 4×4×4 k-mesh, bands at 1 k-point): 15 s on 16 vCPUs (AMD EPYC).", "Our DFT code, r²SCAN single point with band energies (6 atoms, 5×5×5 k-mesh, bands at 4 k-points): 7 s on 4 vCPUs (AMD EPYC).", "Our DFT code, r²SCAN DFPT Γ-point phonons, permittivity and Born charges with their ground state (6 atoms, 5×5×5 k-mesh, further k-points of its own for the field's response): 17 s on 16 vCPUs (AMD EPYC).", "pydefect, finite-size charge corrections, 9 runs: 2 s each on 4 vCPUs (AMD EPYC), summing to 18 s.", "Its runs, timed or not, include those on the perfect crystal, and the semilocal search for the defect's structures."]}}